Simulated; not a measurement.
{"formula": "Ge", "space_group": "Fd-3m", "property": "point defect", "of": {"defect": "As on Ge's site"}, "method": {"name": "HSE06 supercell at one k-point, with the atoms relaxed from where r²SCAN left them after a search in PBEsol, and corrected for its size", "program": "VASP 6.6.1, with our DFT code for the band gap and the permittivities, and pydefect 0.10.1 for the correction", "known_error": "Twenty donors' levels were 0.13 eV from measured ones on average, but the eight deeper than 0.1 eV were 0.3 off and the worst 1.2; those tests had no relaxation in the hybrid. This method failed a later check on impurities in Ge, which was that check's only host with a gap under 1 eV. It missed 9 of 19 measured levels, and we allowed at most a fifth. With each missed one put at a band edge, it was off by 31% of the gap on average, and a guess of mid-gap by 24%. That leaves out 11 more, which it hadn't settled or hadn't been run for."}, "notes": ["A shallow level's depth isn't the hybrid's own, since the model takes its mass and permittivity from the study in r²SCAN."], "caution": "Some of these results are doubtful; see the notes after them.", "values": {"host_band_gap_eV": 0.77, "stable_charges": [1, 0], "further_charges_may_be_stable": true, "transition_levels": [{"charges": "+1/0", "above_valence_band_eV": 0.77, "below_conduction_band_eV": 0.0, "kind": "shallow donor"}]}, "measured": ["Measured on Ge (Fd-3m): defect level below the conduction band 0.013 eV (for As, shallow donor).", "Measured on Ge (Fd-3m): defect level below the conduction band 0.01 eV (for As, donor, rounded value).", "Measured on Ge (diamond, Fd-3m): defect level below the conduction band 0.013 eV (for As, donor).", "Measured on Ge (Fd-3m): defect level below the conduction band 14.04 meV (for As, donor, ground state).", "Measured on Ge (Fd-3m): defect level below the conduction band 14.17 meV (for As, donor, ground 1s(A1) state)."], "structure": {"origin_choice": 2, "cell": {"a": 5.673}, "sites": [["Ge", "8a", 0.125, 0.125, 0.125]], "relaxed_in": "r²SCAN", "starting_structure": "a measured one from the Crystallography Open Database"}, "ground_state": {"method": "r²SCAN", "program": "our DFT code", "energy_above_hull_meV_per_atom": 0, "magnetic_order": "none"}, "notes_on_the_results": {"notes": ["Charges from +1 to −1 were calculated, in a supercell of 54 atoms whose images lie 12.0 Å apart. There, at one mean-value k-point, away from Γ, VASP relaxed ten defect structures with PBEsol, and then, with r²SCAN, the best at each charge that the defect held. A relaxation stops, often at its first step in the second functional, once it is predicted to gain under 4 meV more in the first or 8 meV in the second, and that gain is counted. One that runs out of steps may have up to 50 meV left. The size correction (after Kumagai and Oba) uses a static permittivity of 17.5. Across a direct gap of only 0.37 eV that permittivity may be too large, and so the correction too small.", "VASP then relaxed the perfect cell and three of the defect's structures in HSE06, on the same lattice. The perfect cell's atoms hardly moved. The valence-band top is the perfect cell's highest level, moved by r²SCAN's step from its k-point to the true top, and the gap of 0.8 eV is HSE06's by our DFT code.", "With r²SCAN, VASP also ran the states that are stable or nearly so in a larger supercell, of 128 atoms whose images lie 16.0 Å apart, but at a charge of 0, a carrier that was held in the first cell didn't stay localised there. So they all keep the first cell's energies, of which that state's is less sure than usual.", "As the Fermi level rises through the gap, the defect's charge goes from +1 to 0. (+1/0) is shallow: no deeper state of its electron was found, and a hydrogen-like model with a calculated band mass of 0.048 free-electron masses binds it by under 0.01 eV. No negative state was found to be stable in the gap (though the crossing (+1/−1) lies only 0.47 eV inside the conduction band).", "Counting from the valence-band top, the study from r²SCAN's energies, in the same gap, has (+1/0) shallow, under 0.01 eV from the conduction-band bottom by a hydrogen-like model.", "At a charge of +1, it has 4 Ge at 2.51 Å, where Ge had 4 Ge at 2.46 Å.", "The defect's own relaxation in HSE06 gained 0.00 eV at +1, 0.01 eV at 0 and 0.01 eV at −1.", "A DX centre isn't ruled out, since the search has missed that deep state of charge −1 in other such donors. With so narrow a gap in r²SCAN the bands are far from parabolic, so the band mass is rough, and so is a shallow level's depth. Only the nearest neighbours are listed, so longer bonds may be left out.", "The remaining notes are on the crystal's structure and ground state.", "In r²SCAN, a gap as narrow as this crystal's is often half the real one, or less."]}, "run_times": {"this_property": ["Our DFT code, r²SCAN single point (2 atoms, 6×6×6 k-mesh): 4 s on 4 vCPUs (Intel Xeon).", "Our DFT code, HSE06 single point with band energies (2 atoms, 7×7×7 k-mesh, bands at 3 k-points): 10 s on 16 vCPUs (AMD EPYC).", "Our DFT code, r²SCAN single point with band energies (2 atoms, 7×7×7 k-mesh, bands at 4 k-points): 5 s on 4 vCPUs (Intel Xeon).", "Our DFT code, r²SCAN DFPT Γ-point phonons, permittivity and Born charges with their ground state (2 atoms, 9×9×9 k-mesh, 9×9×9 k-mesh for the density and further k-points of its own for the field's response): 20 s on 4 vCPUs (Intel Xeon).", "pydefect, finite-size charge corrections, 12 runs: 2 to 3 s each on 4 vCPUs (AMD EPYC), summing to 28 s.", "Its runs, timed or not, include those on the perfect crystal, and the semilocal search for the defect's structures."]}}